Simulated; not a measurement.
{"material": "amorphous Zr₈₂La₁₈ oxynitride with 42% N", "family": "amorphous high-κ oxides", "design": {"base": "Zr", "second": "La", "second_percent": 18, "third": null, "third_percent": 0, "fourth": null, "fourth_percent": 0, "nitrogen": 42}, "nominal_atomic_percent": {"La": 6.98, "N": 25.71, "O": 35.51, "Zr": 31.8}, "method": "One cell of this glass, which learned potentials quenched from the melt and DFT then relaxed. One cell's values scatter about the glass's. Springs kept the hot anions from pairing. So fast a quench leaves more disorder than a real glass has, and the composition may really crystallise or unmix. VASP then calculated the cells in r²SCAN+rVV10 at one k-point, without spin. A cell counts as relaxed if no force is over 0.15 eV/Å. A learned potential proposes how the ions follow a strain or a field, and directions in which it slides are pinned. That can leave one cell's modulus a fifth too high. The moduli are Voigt's averages, an upper bound. Neighbours are counted within 1.32 times the cation's usual distance to its three nearest anions, and their means are over the cations. The mean bond length averages each kind of bond's median. The formation energy is from the elements' crystals and molecules, whose runs had their own cutoff and k-meshes, with no correction. The electrons' responses are plain r²SCAN's. The spectrum is of independent electrons on a finer mesh, with the empty bands raised by HSE06's shift. Tauc's line is fitted where α is 30,000 to 200,000 per cm, and no gap is given where it ends well below the cells' lowest transitions. The index is at 633 nm, from ε∞ in a finite field, with that spectrum's dispersion.", "check_against_measurements": {"summary": "Against measurements on dense films and bulk glasses of oxides and oxynitrides, this method's mean error, and its root-mean-square error in a change, were: density 1% low and 5% (45 cases); Young's modulus 18% low and 21% (29 cases); index 1% high and 3% (34 cases); dielectric constant κ 3% low and 37% (76 cases); Tauc gap 13% low and 23% (31 cases, and 1 with no value). Over amorphous materials of all sorts, they were 1% high and 2% for 50 bond lengths, and 1% high and 13% for 53 coordination numbers. No formation energy or thermal conductivity was compared.", "properties": {"density": {"bar": "met", "least_change_taken_as_resolved": "12%"}, "Young's modulus": {"bar": "missed, with an error in a change of 21% (23% among films), against a bar of 11% and 64% for predicting no change", "least_change_taken_as_resolved": "26%"}, "refractive index": {"bar": "missed, with an error in a change of 4.1% among films, against a bar of 3.5% and 19% for predicting no change", "least_change_taken_as_resolved": "7%"}, "dielectric constant κ": {"bar": "missed, with an error in a change of 37% (45% among films), against a bar of 15% and 90% for predicting no change", "least_change_taken_as_resolved": "57%"}, "Tauc gap": {"bar": "missed, with an error in a change of 23%, against a bar of 9% and 39% for predicting no change", "least_change_taken_as_resolved": "26%"}, "mean bond length": {"bar": "missed, with an error in a change of 2.7% among films, against a bar of 2% and 22% for predicting no change", "least_change_taken_as_resolved": "4%"}, "mean coordination number": {"bar": "missed, with an error in a change of 13% (15% among films), against a bar of 10% and 69% for predicting no change", "least_change_taken_as_resolved": "17%"}}}, "known_limit": "In the comparison with measurements, five of nine films with much La or Zr had a calculated κ of 1.6 to 1.8 times the measured one, though two of LaLuO₃ had a third too little. So a rise in κ that comes from adding either may not be real.", "atoms_in_the_cell": {"La": 7, "N": 27, "O": 36, "Zr": 33}, "density_g_per_cm3": 5.857, "youngs_modulus_gpa": 133.124, "mean_coordination": 6.25, "mean_bond_length_angstrom": 2.242, "formation_energy_ev_per_atom": -2.768, "static_dielectric_constant": 30.171, "refractive_index": 2.557, "tauc_gap_ev": 2.957, "bulk_modulus_gpa": 128.325, "shear_modulus_gpa": 50.156, "electronic_dielectric_constant": 6.071, "hse06_gap_between_levels_at_gamma_ev": 2.913, "failures": [], "structure_from_the_learned_potential": {"cubic_cell_side_angstrom": 11.189, "positions_angstrom": {"La": [[0.455, 0.831, 2.329], [8.052, 2.451, 8.99], [9.581, 0.02, 5.466], [8.322, 9.01, 8.42], [8.004, 5.73, 11.017], [5.604, 6.005, 6.899], [5.319, 10.856, 7.018]], "N": [[2.101, 10.635, 1.339], [4.697, 9.621, 0.781], [9.605, 4.069, 9.888], [9.166, 2.206, 6.751], [4.197, 3.848, 0.463], [0.275, 6.086, 10.527], [8.268, 1.715, 4.005], [5.584, 9.649, 3.6], [2.785, 1.881, 2.449], [0.855, 6.863, 7.818], [8.073, 10.117, 2.408], [4.364, 1.039, 11.163], [7.249, 1.019, 11.137], [9.287, 8.198, 4.976], [0.213, 9.818, 4.176], [2.9, 10.209, 3.892], [10.27, 9.704, 7.234], [6.137, 6.331, 9.462], [7.622, 7.38, 3.15], [1.589, 9.022, 9.262], [5.986, 1.621, 5.547], [1.828, 9.949, 6.667], [0.805, 1.306, 7.149], [9.652, 4.221, 4.342], [1.304, 4.232, 4.791], [4.457, 4.805, 3.108], [4.386, 9.345, 9.195]], "O": [[0.105, 7.263, 2.79], [2.386, 7.497, 5.596], [1.861, 0.671, 9.723], [1.567, 8.193, 0.419], [6.881, 11.064, 8.629], [9.202, 7.509, 0.954], [1.797, 3.574, 10.07], [9.731, 10.006, 10.21], [11.116, 6.34, 5.338], [4.693, 8.71, 6.384], [9.334, 7.2, 9.429], [3.791, 1.29, 7.72], [5.451, 7.007, 4.618], [7.436, 7.343, 6.615], [1.831, 4.728, 2.139], [6.428, 3.617, 7.32], [3.044, 7.535, 2.76], [10.247, 4.477, 1.724], [3.417, 6.462, 8.063], [5.597, 1.322, 2.508], [3.139, 1.937, 5.241], [9.164, 5.128, 7.112], [7.347, 10.358, 5.66], [0.828, 4.073, 7.53], [0.662, 2.268, 0.651], [3.786, 4.554, 5.85], [7.135, 4.975, 4.966], [10.688, 9.667, 1.45], [5.692, 6.797, 1.291], [3.839, 3.699, 8.39], [7.221, 4.051, 1.944], [0.202, 1.512, 4.6], [3.659, 6.391, 10.764], [9.509, 1.495, 1.513], [6.531, 3.692, 10.339], [6.988, 9.057, 10.851]], "Zr": [[4.585, 2.806, 6.59], [2.948, 8.479, 7.574], [0.014, 4.069, 11.131], [10.636, 8.25, 11.017], [2.964, 3.467, 3.794], [1.468, 8.948, 2.477], [2.732, 2.321, 0.416], [5.847, 2.469, 0.77], [7.688, 3.009, 5.624], [3.907, 8.46, 4.409], [8.986, 6.083, 5.408], [8.897, 3.139, 2.656], [9.523, 8.474, 2.886], [3.51, 5.758, 1.652], [0.169, 5.268, 3.391], [5.799, 10.86, 10.442], [8.775, 11.003, 0.693], [6.683, 0.448, 3.944], [0.147, 8.459, 5.789], [3.937, 11.125, 2.272], [0.621, 10.616, 8.226], [2.081, 2.324, 8.448], [1.889, 6.938, 9.768], [4.746, 4.706, 9.86], [5.194, 7.842, 10.439], [1.891, 5.587, 6.39], [1.826, 0.307, 5.299], [10.998, 3.015, 6.018], [6.305, 5.683, 3.193], [2.746, 10.11, 10.683], [10.484, 5.695, 8.556], [6.437, 8.822, 1.885], [7.086, 8.452, 4.915]]}}, "structure_relaxed_by_dft": {"cubic_cell_side_angstrom": 11.186, "positions_angstrom": {"La": [[0.448, 0.821, 2.324], [8.031, 2.461, 8.966], [9.574, 0.019, 5.46], [8.293, 9.015, 8.426], [8.007, 5.752, 11.009], [5.611, 6.012, 6.889], [5.31, 10.825, 7.027]], "N": [[2.106, 10.628, 1.341], [4.712, 9.621, 0.783], [9.598, 4.094, 9.887], [9.161, 2.222, 6.752], [4.182, 3.852, 0.435], [0.292, 6.085, 10.519], [8.259, 1.723, 3.998], [5.575, 9.659, 3.59], [2.772, 1.873, 2.439], [0.878, 6.897, 7.827], [8.1, 10.111, 2.409], [4.359, 1.037, 11.177], [7.228, 1.029, 11.16], [9.303, 8.183, 4.962], [0.238, 9.852, 4.203], [2.903, 10.186, 3.897], [10.244, 9.694, 7.219], [6.163, 6.367, 9.459], [7.626, 7.381, 3.139], [1.521, 9.034, 9.31], [5.989, 1.609, 5.561], [1.81, 9.932, 6.7], [0.777, 1.31, 7.166], [9.637, 4.201, 4.356], [1.311, 4.222, 4.781], [4.47, 4.765, 3.085], [4.358, 9.341, 9.18]], "O": [[0.12, 7.27, 2.849], [2.352, 7.499, 5.585], [1.883, 0.687, 9.743], [1.587, 8.16, 0.431], [6.872, 11.081, 8.624], [9.25, 7.506, 0.943], [1.78, 3.592, 10.046], [9.79, 10.051, 10.173], [11.107, 6.297, 5.385], [4.667, 8.674, 6.387], [9.36, 7.221, 9.426], [3.788, 1.262, 7.702], [5.455, 7.009, 4.597], [7.428, 7.393, 6.613], [1.823, 4.73, 2.121], [6.42, 3.625, 7.307], [3.044, 7.518, 2.76], [10.248, 4.465, 1.741], [3.427, 6.429, 8.037], [5.582, 1.347, 2.519], [3.138, 1.915, 5.235], [9.12, 5.19, 7.138], [7.343, 10.346, 5.67], [0.81, 4.1, 7.505], [0.649, 2.251, 0.627], [3.785, 4.547, 5.841], [7.123, 4.988, 4.962], [10.714, 9.654, 1.458], [5.692, 6.799, 1.287], [3.841, 3.663, 8.392], [7.226, 4.062, 1.929], [0.219, 1.503, 4.593], [3.67, 6.378, 10.749], [9.508, 1.481, 1.507], [6.523, 3.704, 10.338], [7.017, 9.103, 10.857]], "Zr": [[4.574, 2.788, 6.579], [2.929, 8.474, 7.602], [0.02, 4.072, 11.142], [10.67, 8.279, 10.985], [2.974, 3.447, 3.798], [1.484, 8.933, 2.471], [2.716, 2.307, 0.405], [5.839, 2.511, 0.798], [7.691, 3.021, 5.621], [3.899, 8.428, 4.415], [8.981, 6.078, 5.407], [8.895, 3.13, 2.633], [9.526, 8.476, 2.861], [3.506, 5.735, 1.639], [0.164, 5.263, 3.407], [5.797, 10.888, 10.45], [8.772, 11.004, 0.673], [6.67, 0.471, 3.958], [0.144, 8.423, 5.792], [3.951, 11.112, 2.271], [0.562, 10.613, 8.256], [2.083, 2.305, 8.457], [1.892, 6.924, 9.768], [4.751, 4.7, 9.83], [5.196, 7.844, 10.442], [1.906, 5.579, 6.388], [1.821, 0.235, 5.278], [11.019, 2.99, 6.016], [6.305, 5.678, 3.178], [2.74, 10.116, 10.678], [10.486, 5.682, 8.553], [6.445, 8.818, 1.887], [7.087, 8.464, 4.91]]}}, "run_times": ["melt and quench on the learned potential PET-MAD-S 1.6 (with VASP's single points, to correct its pressure), 6 runs (98 to 103 atoms): 8,454 to 13,068 s each on 4 vCPUs (AMD EPYC).", "r²SCAN+rVV10 relaxation in VASP, 6 runs (98 to 103 atoms): 488 to 2,597 s each on 16 vCPUs (AMD EPYC, Intel Xeon).", "r²SCAN response to a field in VASP, 4 runs (98 to 103 atoms): 1,945 to 4,017 s each on 16 vCPUs (AMD EPYC, Intel Xeon).", "r²SCAN+rVV10 force constants in VASP, 4 runs (98 to 103 atoms): 690 to 1,187 s each on 16 vCPUs (AMD EPYC).", "r²SCAN+rVV10 elastic constants in VASP, 6 runs (98 to 103 atoms): 1,160 to 2,022 s each on 16 vCPUs (AMD EPYC, Intel Xeon).", "HSE06 levels in VASP, 4 runs (98 to 103 atoms): 486 to 554 s each on 16 vCPUs (AMD EPYC, Intel Xeon).", "r²SCAN optical spectrum in VASP, 4 runs (98 to 103 atoms): 925 to 1,694 s each on 16 vCPUs (AMD EPYC)."]}